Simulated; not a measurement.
{"formula": "Sb3SeBr4Cl3", "space_group": "P3m1", "property": "one free layer's structure and bands, and the energy to peel it off the crystal", "method": {"name": "r²SCAN+rVV10, with HSE06 for the gap that is marked so", "program": "dft", "known_error": "In our tests its exfoliation energies lay within the wide scatter of measurements for three crystals and 35% under the one measurement for a fourth, the gaps of 11 monolayers were on average a fifth narrower than tunnelling spectra give on a substrate (which itself narrows them), and the ionisation energies of three dichalcogenides were within 0.15 eV of the usual values on a substrate, so that with the narrow gaps their affinities came out 0.4 to 0.6 eV too large, while wide-gap BN's ionisation energy was 1.5 eV too small. Those tests were all without HSE06."}, "notes": ["A layer's two faces differ, and the crystal's layers all point one way, so the free layer's energy includes that of the field across it, which the crystal lacks.", "The layer is polar, so its ionisation energies and affinities are for its lower face and then its upper one, by the heights in its structure.", "The layer's other figures leave out spin–orbit coupling.", "The shortest contact between the crystal's layers is Br–Br.", "The layer was relaxed with about 14 Å of vacuum between its images, keeping its symmetry, and wasn't tested for distortions or unstable vibrations. Its cell is converged to about 0.3% by its stress, with any steps made between relaxations in fixed cells.", "The space group and the ground state are the bulk crystal's, as are the sizes of the errors in the later notes, though their warnings about the method hold for the layer too.", "The remaining notes are on the crystal's structure and ground state.", "The gap of a halide in r²SCAN+rVV10 is typically 25 to 35% too narrow, by our tests.", "With spin–orbit coupling a gap in r²SCAN+rVV10 is usually too narrow, so it needn't be nearer the real one than the gap without."], "caution": "Some of these results are doubtful; see the notes after them.", "values": {"exfoliation_energy_meV_per_Å2": 11.3, "exfoliation_energy_meV_per_atom": 56, "layer_band_gap_eV": 2.09, "layer_gap_is_direct": false, "layer_least_direct_gap_eV": 2.53, "layer_valence_top_at": "K", "layer_conduction_bottom_at": "Γ", "layer_band_gap_hse06_eV": 2.5, "layer_band_gap_with_spin_orbit_eV": 1.94, "layer_ionisation_energy_eV": [6.77, 6.47], "layer_electron_affinity_eV": [4.68, 4.39], "layer_step_in_vacuum_level_eV": 0.29, "layer_magnetic_order": "none", "layer_thickness_between_outermost_nuclei_Å": 3.54, "layer_strain_when_freed_percent": 0.0, "layer_spacing_in_the_crystal_Å": 6.28, "shortest_contact_between_layers_Å": 3.7}, "structure": {"free_layer": {"layer_group_in_its_standard_setting": "p3m1", "cell": {"a": 7.948, "b": 7.948, "gamma": 120.0}, "columns": ["element", "x", "y", "height_Å"], "atoms": [["Sb", 0.3251, 0.1626, 0.159], ["Sb", 0.8374, 0.1626, 0.159], ["Sb", 0.8374, 0.6749, 0.159], ["Se", 0.0, 0.0, 1.752], ["Br", 0.6667, 0.3333, -1.769], ["Br", 0.0045, 0.5023, 1.769], ["Br", 0.4977, 0.5023, 1.769], ["Br", 0.4977, 0.9955, 1.769], ["Cl", 0.1574, 0.3148, -1.331], ["Cl", 0.1574, 0.8426, -1.331], ["Cl", 0.6852, 0.8426, -1.331]], "relaxed_in": "r²SCAN+rVV10"}, "bulk_crystal": {"cell": {"a": 7.948, "c": 6.275}, "sites": [["Sb", "3d", 0.1617, 0.8383, 0], ["Se", "1a", 0, 0, 0.2565], ["Br", "1b", "1/3", "2/3", 0.7028], ["Br", "3d", 0.5049, 0.4951, 0.2492], ["Cl", "3d", 0.8428, 0.1572, 0.7562]], "relaxed_in": "r²SCAN+rVV10", "starting_structure": "a calculated one from the Open Quantum Materials Database"}}, "ground_state": {"method": "r²SCAN+rVV10", "program": "dft", "energy_above_hull_meV_per_atom": 58, "magnetic_order": "none"}, "notes_on_the_results": {"notes": ["Where the edges lie is less sure than the gap, since other valleys may come close.", "In HSE06, by the DFT code, at the same positions and without spin–orbit coupling or a dipole correction, the layer's gap is 2.50 eV, indirect by 0.47 eV. The crystal's gap in HSE06 is 2.47 eV.", "In the DFT code's r²SCAN+rVV10, with no dipole correction, the layer's gap is 1.94 eV with spin–orbit coupling and 2.09 eV without."]}, "run_times": {"this_property": ["r²SCAN+rVV10 single point, 9 runs (11 atoms): from 12 s to 25 s (both of those: 45 k-points) on 4 vCPUs (Intel Xeon), summing to 2.5 min.", "r²SCAN+rVV10 relaxation in a fixed cell, 2 runs (11 atoms, 9 k-points, cell with vacuum): 30 s (5 steps) and 35 s (6 steps) on 4 vCPUs (Intel Xeon).", "r²SCAN+rVV10 single point with band energies, 4 runs (11 atoms, 9 k-points, cell with vacuum): from 14 s (bands at 45 k-points) to 28 s (bands at 38 k-points) on 16 vCPUs, summing to 89 s.", "HSE06 single point with band energies (11 atoms, 9 k-points, bands at 3 k-points, cell with vacuum): 42 s on 32 vCPUs (Intel Xeon).", "HSE06 single point with band energies (11 atoms, 36 k-points, bands at 2 k-points): 39 s on 16 vCPUs (Intel Xeon).", "r²SCAN+rVV10+SOC single point with band energies, 2 runs (11 atoms, 9 k-points, cell with vacuum): 32 s (bands at 10 k-points) and 54 s (with a search for the band edges over many further k-points) on 16 vCPUs (Intel Xeon).", "Together these used 94 vCPU-minutes."]}}